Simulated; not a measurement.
{"formula": "HfTiNbPd", "space_group": "P4mm", "property": "plasma frequency and Fermi velocity", "method": {"name": "r²SCAN", "program": "The DFT code and BoltzTraP2 26.3.1", "known_error": "In our tests on 28 metals, its plasma frequencies missed the measured ones by 13% in the median and were mostly too high, most of all in the magnets Fe and FeSn, at 1.7 and 2.6 times the measured."}, "notes": ["BoltzTraP2 interpolated the bands from 256 irreducible k-points. The sums over the Fermi surface are at 300 K, without spin–orbit coupling. The plasma frequency is Drude's, unscreened. All electrons are taken to have one mean free path λ, which isn't calculated. Correlations that make electrons heavier are left out."], "structure": {"cell": {"a": 3.27, "c": 6.598}, "sites": [["Hf", "1a", 0, 0, 0], ["Ti", "1a", 0, 0, 0.5034], ["Nb", "1b", 0.5, 0.5, 0.2679], ["Pd", "1b", 0.5, 0.5, 0.7471]], "relaxed_in": "r²SCAN", "starting_structure": "a calculated one from the Alexandria database"}, "values": {"plasma_frequency_eV": 5.0, "rms_fermi_velocity_1e5_m_per_s": 4.63, "resistivity_times_mean_free_path_1e-16_ohm_m2": 9.54, "lowest_plasma_frequency_eV": 3.88, "highest_plasma_frequency_eV": 5.47, "resistivity_times_mean_free_path_along_best_axis_1e-16_ohm_m2": 7.97, "resistivity_times_mean_free_path_along_worst_axis_1e-16_ohm_m2": 15.8}, "ground_state": {"method": "r²SCAN", "program": "dft", "energy_above_hull_meV_per_atom": 43, "magnetic_order": "none"}, "notes_on_the_results": {"notes": ["The plasma frequency is 5.47 eV in the ab plane and 3.88 along c, with a root mean square of 5.00. On their own k-mesh, these sums have 0.79 states per eV and atom at the Fermi level.", "The resistivity times λ is 7.97 × 10⁻¹⁶ Ω m² in the ab plane and 15.8 along c, with a harmonic mean of 9.54."]}, "run_times": {"this_property": ["r²SCAN single point with band energies, 3 runs (4 atoms, 576 k-points): from 17 s (bands at 108 k-points) to 25 s (bands at 320 k-points) on 4 vCPUs (AMD EPYC), summing to 67 s.", "BoltzTraP2, band interpolation and Boltzmann transport, 2 runs (4 atoms, 5 bands): 4 s (256 irreducible k-points) and 5 s (108 irreducible k-points) on 4 vCPUs (AMD EPYC).", "Together these used 5.1 vCPU-minutes."]}}